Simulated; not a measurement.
{"formula": "KNaNp2Br8", "space_group": "P-1", "property": "Bader charges", "method": {"name": "r²SCAN+U (U = 1 eV on Np), with Bader's analysis of the density", "program": "our DFT code", "known_error": "In our tests on over 100 crystals, our DFT code's and VASP's mean charges of an element differed by 0.01 e in the median, and by about 0.3 e at most, in perchlorates, where our DFT code's match a calculation with all the electrons."}, "notes": ["A Bader charge is not an oxidation state: in a salt it's usually smaller, and in an alloy it also counts how the atoms share the space.", "Our own script averages the atoms' charges, and gives any maximum of the density on a bond between two like atoms of a non-metal or metalloid to those atoms.", "The values leave out spin–orbit coupling.", "The remaining notes are on the crystal's structure and ground state.", "The ground state's moments on neptunium are the spins alone, without the orbital moments that spin–orbit coupling brings. The real moments on neptunium, and their order, may be quite different, or they may vanish.", "An order of f orbitals can distort a crystal far more here than it really does.", "With spin–orbit coupling a gap in r²SCAN+U is usually too narrow, so it needn't be nearer the real one than the gap without.", "r²SCAN+U can choose the wrong magnetic order, or give one to a crystal that really has none."], "caution": "The crystal's structure or ground state is in some doubt; see the notes after the results.", "structure": {"cell": {"a": 6.866, "b": 7.215, "c": 8.987, "alpha": 90.63, "beta": 90.87, "gamma": 92.98}, "sites": [["K", "1a", 0, 0, 0], ["Na", "1b", 0, 0, 0.5], ["Np", "2i", 0.4998, 0.4997, 0.2549], ["Br", "2i", 0.2507, 0.1714, 0.2735], ["Br", "2i", 0.2533, 0.1692, 0.7355], ["Br", "2i", 0.2693, 0.6503, 0.4988], ["Br", "2i", 0.2752, 0.6378, 0.9986]], "relaxed_in": "r²SCAN+U (U = 1 eV on Np)", "starting_structure": "a calculated one from the Alexandria database"}, "values": {"mean_charges_e": {"K": 0.85, "Na": 0.89, "Np": 2.02, "Br": -0.72}, "mean_basin_volumes_Å3": {"K": 21.9, "Na": 10.3, "Np": 22.6, "Br": 44.4}}, "ground_state": {"method": "r²SCAN+U", "program": "our DFT code", "energy_above_hull_meV_per_atom": 57, "magnetic_order": "ferromagnetic", "kind_of_order_is_decided_in_this_method": false}, "notes_on_the_results": {"notes": ["The basins leave out 3% of the cell, where the density is under 0.001 electrons per bohr³.", "The remaining notes are on the crystal's structure and ground state.", "The magnetic order is undecided, since the lowest states are too close to rank with confidence.", "The gap depends on the order: in r²SCAN+U and on the same k-points, another state, with opposed spins and no net moment, has a gap that is 0.06 eV wider."]}, "run_times": {"this_property": ["Our DFT code, r²SCAN+U single point with Bader charges (12 atoms, 96 k-points, spin-polarised): 53 s on 16 vCPUs (Intel Xeon)."]}}